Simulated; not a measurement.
{"formula": "KAgZn2Cl6", "space_group": "C2/c", "property": "orbital make-up of the electronic states", "method": {"name": "r²SCAN+rVV10, with Löwdin's projections of the states", "program": "our DFT code", "known_error": "In our tests on 61 crystals, our DFT code and VASP agreed within 0.05 eV on a centre and 1 point on a share nine times in ten, but another choice of orbitals often changes a share by 10 to 60% of itself, and typically moves a centre by 0.1 eV, or by 0.3 for an early metal's d and 0.7 for a metal's p."}, "notes": ["Our DFT code projects the states on free atoms' orbitals, made orthogonal by Löwdin's method, and our own script averages over energy, so counts and shares are approximate.", "A shell's centre is the mean energy of the middle 80% of its filled states, over all its element's atoms, and its marks are the means around their 10% and 90% points. Its count includes its share of the bonds, so a formally empty shell has one too.", "In our tests against measurement (in arXiv:1505.05245 and arXiv:2007.11150), r²SCAN put the d states of Zn and Cd 1.6 to 3.2 eV too high.", "Energies are from the valence-band top, and states are counted down to −12 eV, or −17 for K 3p, Zn 3d and Cl 3p. A shell may have gaps between its marks, so its centre is a mean and needn't be a level. Weight in a distant band can pull a mark far out, and the centre too.", "The shares of the highest filled and the lowest empty state are means over any states that are degenerate with them. Those within 0.3 eV can differ, since a flatter band nearby can outweigh that state.", "The remaining notes are on the crystal's structure and ground state.", "r²SCAN+rVV10 puts Cu's and Ag's filled d levels too high, so such a compound's gap is typically 1 to 2 eV too narrow, and can close."], "caution": "Some of these results are doubtful; see the notes after them.", "values": {"filled_shells": {"K 3p": {"electrons_per_atom": 6.0, "centre_eV": -12.07, "lower_mark_eV": -12.1, "upper_mark_eV": -12.0}, "Ag 4d": {"electrons_per_atom": 9.9, "centre_eV": -1.65, "lower_mark_eV": -3.1, "upper_mark_eV": -0.5}, "Zn 3d": {"electrons_per_atom": 10.0, "centre_eV": -5.96, "lower_mark_eV": -6.3, "upper_mark_eV": -4.5}, "Cl 3p": {"electrons_per_atom": 5.7, "centre_eV": -2.5, "lower_mark_eV": -4.9, "upper_mark_eV": -1.2}}, "shares_within_0.3_eV_of_the_valence_band_top_percent": {"Ag 4d": 51, "Cl 3p": 43, "Zn 3d": 1, "the rest": 6}, "shares_within_0.3_eV_of_the_conduction_band_bottom_percent": {"Cl 3p": 9, "Ag 4d": 1, "the rest": 90}, "shares_of_the_highest_filled_state_percent": {"Ag 4d": 49, "Cl 3p": 46, "Zn 3d": 1, "the rest": 4}, "shares_of_the_lowest_empty_state_percent": {"Cl 3p": 7, "Ag 4d": 1, "the rest": 92}}, "structure": {"cell": {"a": 12.746, "b": 13.045, "c": 6.438, "beta": 99.47}, "sites": [["K", "4e", 0, 0.102, 0.25], ["Ag", "4e", 0, 0.7155, 0.25], ["Zn", "8f", 0.1957, 0.4195, 0.2646], ["Cl", "8f", 0.1205, 0.2803, 0.1019], ["Cl", "8f", 0.1277, 0.0951, 0.6927], ["Cl", "8f", 0.1392, 0.4317, 0.5885]], "relaxed_in": "r²SCAN+rVV10", "starting_structure": "a calculated one from the Alexandria database"}, "ground_state": {"method": "r²SCAN+rVV10", "program": "our DFT code", "energy_above_hull_meV_per_atom": 34, "magnetic_order": "none"}, "notes_on_the_results": {"notes": ["The highest energy at which K 3p holds most of the states is −11.96 eV, and the next band begins 5.60 eV above that.", "The rest of the states lies in shells that aren't named, such as most elements' outer s, or in no orbital, as between the atoms. At the conduction-band bottom it is so large that the named shells are a poor description. Most metals' empty p shells aren't projected on, so their neighbours' counts and shares take in part of that weight."]}, "run_times": {"this_property": ["Our DFT code, r²SCAN+rVV10 single point with density of states (20 atoms, 36 k-points, 324-point k-mesh for the density of states): 1.7 min on 16 vCPUs (Intel Xeon)."]}}